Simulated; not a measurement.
{"formula": "Y2MnNi3Ga4", "space_group": "P-4m2", "property": "plasma frequency and Fermi velocity", "method": {"name": "r²SCAN", "program": "The DFT code and BoltzTraP2 26.3.1", "known_error": "In our tests on 28 metals, its plasma frequencies missed the measured ones by 13% in the median and were mostly too high, most of all in the magnets Fe and FeSn, at 1.7 and 2.6 times the measured."}, "notes": ["BoltzTraP2 interpolated the bands from 750 irreducible k-points. The sums over the Fermi surface are at 300 K, without spin–orbit coupling, averaged over magnetic domains. The plasma frequency is Drude's, unscreened. All electrons are taken to have one mean free path λ, which isn't calculated. Correlations that make electrons heavier are left out.", "These are the figures of the magnetic order that is given, and can change much with that order.", "The remaining notes are on the crystal's structure and ground state.", "r²SCAN can give a metal moments that are too large, or that the real one lacks, and can choose the wrong order."], "structure": {"cell": {"a": 3.996, "c": 10.364}, "sites": [["Y", "2g", 0, 0.5, 0.2609], ["Mn", "1a", 0, 0, 0], ["Ni", "1b", 0.5, 0.5, 0], ["Ni", "2g", 0, 0.5, 0.6287], ["Ga", "1c", 0.5, 0.5, 0.5], ["Ga", "1d", 0, 0, 0.5], ["Ga", "2g", 0, 0.5, 0.855]], "relaxed_in": "r²SCAN", "starting_structure": "a calculated one from the Alexandria database"}, "values": {"plasma_frequency_eV": 3.06, "rms_fermi_velocity_1e5_m_per_s": 3.16, "resistivity_times_mean_free_path_1e-16_ohm_m2": 17.6, "lowest_plasma_frequency_eV": 1.69, "highest_plasma_frequency_eV": 3.56, "resistivity_times_mean_free_path_along_best_axis_1e-16_ohm_m2": 13.1, "resistivity_times_mean_free_path_along_worst_axis_1e-16_ohm_m2": 55.4}, "ground_state": {"method": "r²SCAN", "program": "dft", "energy_above_hull_meV_per_atom": 64, "magnetic_order": "antiferromagnetic"}, "notes_on_the_results": {"notes": ["The plasma frequency is 3.56 eV in the ab plane and 1.69 along c, with a root mean square of 3.06. On their own k-mesh, these sums have 0.59 states per eV and atom at the Fermi level.", "The resistivity times λ is 13.1 × 10⁻¹⁶ Ω m² in the ab plane and 55.4 along c, with a harmonic mean of 17.6."]}, "run_times": {"this_property": ["r²SCAN single point with band energies, 8 runs (20 atoms, 280 k-points, spin-polarised): from 71 s (bands at 54 k-points) to 3.5 min (bands at 375 k-points) on 16 vCPUs (AMD EPYC), summing to 22 min.", "BoltzTraP2, band interpolation and Boltzmann transport, 4 runs (20 atoms, 28 bands): from 4 s (54 irreducible k-points) to 8 s (750 irreducible k-points) on 4 vCPUs (AMD EPYC), summing to 21 s.", "Together these used 5.9 vCPU-hours."]}}